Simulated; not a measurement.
{"formula": "Ag6Al", "space_group": "C2/m", "property": "electric field gradients and quadrupole couplings", "method": {"name": "r²SCAN", "program": "dft", "known_error": "In our tests on 74 crystals, 83 quadrupole couplings of various elements lay typically 10% from the measured ones, and within 25% four times in five, though small ones can be far off."}, "notes": ["The gradients are for atoms at rest. Vzz is the tensor's principal value of largest size. A coupling is the size of eQVzz/h, for the isotope's tabulated quadrupole moment Q (Stone, IAEA, INDC(NDS)-0833, 2021). A site's number counts its element's sites in the structure's order."], "caution": "Some of these results are doubtful; see the notes after them.", "structure": {"cell": {"a": 9.071, "b": 4.123, "c": 6.4, "beta": 97.86}, "sites": [["Ag", "4i", 0.1433, 0, 0.421], ["Ag", "4i", 0.2819, 0, 0.8599], ["Ag", "4i", 0.4333, 0, 0.2816], ["Al", "2a", 0, 0, 0]], "relaxed_in": "r²SCAN", "starting_structure": "a calculated one from the Alexandria database"}, "values": {"sites": {"Ag1": {"Vzz_1e21_V_per_m2": -1.23, "asymmetry": 0.69}, "Ag2": {"Vzz_1e21_V_per_m2": 1.33, "asymmetry": 0.87}, "Ag3": {"Vzz_1e21_V_per_m2": -1.44, "asymmetry": 0.42}, "Al": {"Vzz_1e21_V_per_m2": 0.43, "asymmetry": 0.62, "Vzz_axis": "along b", "isotope": "27Al", "quadrupole_coupling_size_MHz": 1.53, "highest_NQR_line_MHz": 0.43}}}, "ground_state": {"method": "r²SCAN", "program": "dft", "energy_above_hull_meV_per_atom": 27, "magnetic_order": "none"}, "notes_on_the_results": {"notes": ["By Löwdin's projections, Al's p orbital along the axis of Vzz holds 0.87 electrons, and the two across it 0.94 each on average. These counts move charge from anions to cations, so they compare only between sites with like neighbours, and to about 0.03 electron. In our tests an imbalance of under 0.2 electron followed the gradient poorly.", "At Ag1, Ag2 and Ag3, a coarser mesh of k-points may change the gradient by up to a quarter, or by 0.04 × 10²¹ V/m² where it is small.", "Where the asymmetry is near 1, Vzz's sign and axis say little."]}, "run_times": {"this_property": ["r²SCAN single point with electric field gradients, 2 runs (7 atoms): 13 s (1,600 k-points) and 44 s (3,520 k-points) on 16 vCPUs.", "r²SCAN single point (7 atoms, 768 k-points): 20 s on 16 vCPUs (Intel Xeon).", "Together these used 21 vCPU-minutes."]}}